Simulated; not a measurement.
{"formula": "Ce2W3O12", "space_group": "C2/c", "property": "Bader charges", "method": {"name": "r²SCAN+U (U = 1 eV on Ce and 3 eV on W), with Bader's analysis of the density", "program": "our DFT code", "known_error": "In our tests on over 100 crystals, our DFT code's and VASP's mean charges of an element differed by 0.01 e in the median, and by about 0.3 e at most, in perchlorates, where our DFT code's match a calculation with all the electrons."}, "notes": ["Sites are numbered by element in the order of the structure's list, and are given only where an element's atoms differ by 0.05 e or more.", "A Bader charge is not an oxidation state: in a salt it's usually smaller, and in an alloy it also counts how the atoms share the space.", "Our own script averages the atoms' charges, and gives any maximum of the density on a bond between two like atoms of a non-metal or metalloid to those atoms.", "The values leave out spin–orbit coupling.", "The remaining notes are on the crystal's structure and ground state.", "In our tests on UO₂, CeO₂ and CeF₃, the gap in r²SCAN+U was about 1 to 3 eV too narrow (against the measured gaps in Chen and Kaltsoyannis, J. Phys. Chem. C 126, 11426, 2022; Lukens et al., Chemical Science, 2023; and Itoh et al., Journal of Luminescence, 2009).", "r²SCAN+U can choose the wrong magnetic order, or give one to a crystal that really has none."], "caution": "The crystal's structure or ground state is in some doubt; see the notes after the results.", "values": {"mean_charges_e": {"Ce": 2.3, "W": 3.08, "O": -1.15}, "charges_of_unlike_sites_e": {"W1": 3.03, "W2": 3.1, "O1": -1.2, "O2": -1.21, "O3": -1.22, "O4": -1.05, "O5": -1.09, "O6": -1.13}, "mean_basin_volumes_Å3": {"Ce": 17.5, "W": 10.1, "O": 15.4}}, "structure": {"cell": {"a": 7.872, "b": 11.754, "c": 11.659, "beta": 109.66}, "sites": [["Ce", "8f", 0.1802, 0.1267, 0.0955], ["W", "4e", 0, 0.8827, 0.25], ["W", "8f", 0.1543, 0.3543, 0.5472], ["O", "8f", 0.0127, 0.0404, 0.8871], ["O", "8f", 0.0689, 0.3003, 0.9603], ["O", "8f", 0.1164, 0.2127, 0.4268], ["O", "8f", 0.1364, 0.4627, 0.4412], ["O", "8f", 0.192, 0.2044, 0.7805], ["O", "8f", 0.2229, 0.423, 0.6924]], "relaxed_in": "r²SCAN+U (U = 1 eV on Ce and 3 eV on W)", "starting_structure": "a measured one from the Crystallography Open Database"}, "ground_state": {"method": "r²SCAN+U", "program": "our DFT code", "energy_above_hull_meV_per_atom": 0, "magnetic_order": "ferromagnetic", "kind_of_order_is_decided_in_this_method": false}, "notes_on_the_results": {"notes": ["The remaining notes are on the crystal's structure and ground state.", "The magnetic order is undecided, since the lowest states are too close to rank with confidence."]}, "run_times": {"this_property": ["Our DFT code, r²SCAN+U single point with Bader charges (34 atoms, 96 k-points, spin-polarised): 2.2 min on 16 vCPUs (AMD EPYC)."]}}